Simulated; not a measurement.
{"formula": "Ba2Au5Ga", "space_group": "I4mm", "property": "optical response and colour of a metal", "method": {"name": "r²SCAN", "program": "dft", "known_error": "In our tests on 21 metals, its reflectance near 633 nm missed the measured one by 4 percentage points in the median, but by 19 to 28 in copper, TiN and AuAl₂, and in an earlier test by 38 in VN."}, "notes": ["The spectrum is that of independent particles, without local fields or spin–orbit coupling. The free electrons' damping isn't calculated, but taken as 0.1 eV. The transitions between bands are smeared by 0.1 eV, and their lifetimes, which would smooth peaks and dips, are left out.", "A reflectance is a flat surface's at normal incidence, and the colour is that of its mirror reflection in daylight. They and ε are means over polarisations. The film is free-standing and has that mean ε, and the sunlight is AM1.5G. The sphere is far smaller than the wavelength, and a value for a range is a mean over photon energy. The dip is the lowest clear local minimum from 390 to 750 nm, and its place is only rough.", "r²SCAN puts the filled d bands of Au too high, so any transitions from them begin too low, in a true metal by some tenths of an eV.", "The lowest plasmon is taken as the first energy at which ε₁ rises through zero with an ε₂ under 2, or under 5 if that zero is sharp. The strongest peak of energy loss can lie far higher. Over 8 eV ε₁ often grazes zero, so the plasmon can be many eV wide, and another zero could have counted. Its energy hasn't been tested against measurement."], "structure": {"cell": {"a": 6.622, "c": 9.877}, "sites": [["Ba", "4b", 0, 0.5, 0], ["Au", "2a", 0, 0, 0.0751], ["Au", "8c", 0.2313, 0.2313, 0.2547], ["Ga", "2a", 0, 0, 0.8169]], "relaxed_in": "r²SCAN", "starting_structure": "a calculated one from the Alexandria database"}, "values": {"unscreened_plasma_energy_of_free_electrons_eV": 4.12, "least_unscreened_plasma_energy_over_polarisations_eV": 2.89, "polarisation_of_plasmon_and_onset": "across c", "lowest_plasmon_eV": 8.31, "interband_onset_eV": null, "reflectance_percent": {"450 nm": 54, "550 nm": 54, "633 nm": 52, "650 nm": 52}, "permittivity_at_633_nm": {"ε1": -0.37, "ε2": 13}, "dip_in_reflectance": {"wavelength_nm": 630, "reflectance_percent": 52}, "interband_ε2": {"0.5 eV": 41, "0.75 eV": 36, "1 eV": 30, "1.25 eV": 18, "1.5 eV": 14, "2 eV": 14, "3 eV": 6.9, "5 eV": 5.2}, "plasmonic_quality_−ε1/ε2_at_633_nm": 0.03, "colour_CIELAB": {"L*": 78, "a*": -2, "b*": 0, "C*": 2}, "sunlight_absorbed_by_an_opaque_piece_percent": 42, "daylight_through_a_10_nm_film_percent": 31, "width_of_hyperbolic_range_eV": 0.0, "absorption_of_a_small_sphere_in_water_um2_per_um3": {"400 to 700 nm": 25, "700 to 1350 nm": 6.5}, "mean_interband_ε2_from_800_to_2500_nm": 27}, "ground_state": {"method": "r²SCAN", "program": "dft", "energy_above_hull_meV_per_atom": 84, "magnetic_order": "none"}, "notes_on_the_results": {"notes": ["The free electrons' plasma energy is 4.12 eV (4.6 across c and 2.9 along c). The plasmon is given for light polarised across c, where the crystal conducts best. That polarisation's ε₁ first rises through zero at 4.21 eV, but with an ε₂ of 3.9 that is too damped to count as a plasmon. With such a loss a zero counts only if its width is under a fifth of its energy, and this one's width is 2.69 eV. The lowest zero that is sharp, or has little loss, is the plasmon at 8.31 eV.", "Up to 8 eV, the mean ε₂ of the transitions between bands has a local peak of 5.5 at 5.3 eV. For light polarised across c, the ε₂ of the transitions between bands is already over 1 at 0.3 eV, the lowest energy that is looked at, so no onset is given. A clear window, in which it stays under 1 just above the plasmon, is looked for only where the plasmon lies under 5 eV.", "At 633 nm, by axis, ε is −4.9 + 13i across c and 8.6 + 15i along c. Depending on the polarisation, it reflects 55% across c and 44% along c, a contrast of 11 points.", "Between 0.5 and 5 eV, a small sphere of it in water absorbs with its most prominent peak at 3.92 eV, where its cross-section for each volume is 73 μm² per μm³ and ε is −1.5 + 4.2i for the polarisation that absorbs most. The sphere's plasmon needs ε₁ near −3.5 and a small ε₂.", "From 0.67 eV to 2.45 eV, ε₁ is negative for one polarisation and positive for another, and that is the widest of several such stretches. But to count as hyperbolic it has to be larger in size than ε₂ in both, and no such range is 0.05 eV wide. Within that stretch it comes nearest at 1.44 eV, where ε is −14 + 16i across c and 7.9 + 12i along c."]}, "run_times": {"this_property": ["r²SCAN single point with independent-particle optics (8 atoms, 7×7×7 k-mesh, 135 bands, k·p interpolation between the k-points): 2.0 min on 4 vCPUs (AMD EPYC)."]}}